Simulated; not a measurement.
{"formula": "Ca2AgRuO6", "space_group": "R3", "property": "relaxed structure and formation energy", "method": {"name": "r²SCAN", "program": "dft", "known_error": "On oxides and halides in our tests, it missed measured formation enthalpies by 0.07 eV per atom and volumes by 1% on average. Its competing phases and elements may have used any of our builds. Put on one zero, their energies agreed within 0.13 meV per atom in nine of ten, but about one magnetic run in fifty ended in another state."}, "notes": ["A learned potential took the relaxation's first steps, and DFT finished it. No distortion of lower symmetry was looked for, except any that an order of spins or orbitals brings, so the crystal may be unstable against one.", "The hull is built from a list of measured and predicted phases of these elements, in the same method. Most of those were relaxed by a learned potential and then loosely by DFT, which in a few left the potential's cell as it was.", "In our tests the cohesive energies of 22 transition metals missed by 0.4 eV per atom on average, and a compound carries its elements' errors in proportion.", "A label such as Ca1 counts that element's sites, in the structure's order.", "The formation energy is relative to fcc Ag, fcc Ca, hcp Ru and O₂ molecules.", "Our list of phases has no other structure of this formula, so none was compared.", "The calculation leaves out spin–orbit coupling, which is strong on Ru, and can change or remove the moments, and with them the order and any gap.", "r²SCAN can choose the wrong magnetic order, or give one to a crystal that really has none."], "caution": "Some of these results are doubtful; see the notes after them.", "values": {"formation_energy_eV_per_atom": -1.74, "energy_above_hull_meV_per_atom": 80, "cohesive_energy_eV_per_atom": 4.78, "band_gap_eV": 0.22, "gap_is_direct": false, "least_direct_gap_eV": 0.3, "density_g_per_cm3": 5.1, "volume_Å3_per_atom": 12.54, "magnetic_order": "ferrimagnetic", "kind_of_order_is_decided_in_this_method": true, "net_moment_μB_per_formula_unit": 1.0, "dimensions_of_bonding": 3, "is_polar": true, "nearest_neighbours_Å": {"Ru–O": 1.88, "Ag–O": 2.15, "Ca–O": 2.27}, "neighbours": {"Ag": "6 O (3 at 2.15 and 3 at 2.32 Å) [AgO₆ octahedron, angles 83 to 103°]", "Ca1": "6 O (3 at 2.27 and 3 at 2.44 Å)", "Ca2": "6 O (3 at 2.34 and 3 at 2.38 Å)", "Ru": "6 O (3 at 1.88 and 3 at 1.98 Å) [RuO₆ octahedron, angles 83 to 99°]", "O1": "1 Ru at 1.98 Å, 1 Ag at 2.15 Å and 2 Ca at 2.27 and 2.38 Å", "O2": "1 Ru at 1.88 Å, 1 Ag at 2.32 Å and 2 Ca at 2.34 and 2.44 Å"}, "shortest_distances_of_other_pairs_Å": {"Ca–Ru": 3.11, "Ag–Ca": 3.19, "Ag–Ru": 3.91, "Ca–Ca": 3.96}, "lowest_mixture_of_other_formulas": [{"formula": "Ca4Ru2O9", "space_group": "P2_1/c", "share_of_atoms": 0.375, "formation_energy_eV_per_atom": -2.36, "structure_is_by_analogy": true}, {"formula": "CaAg2O4", "space_group": "I4_1/a", "share_of_atoms": 0.35, "formation_energy_eV_per_atom": -1.112, "structure_is_from": "the Materials Project"}, {"formula": "Ca2Ru2O7", "space_group": "Ima2", "share_of_atoms": 0.275, "formation_energy_eV_per_atom": -1.983, "structure_is_by_analogy": true}], "energy_above_that_mixture_meV_per_atom": 80}, "structure": {"cell": {"a": 5.604, "c": 13.826}, "sites": [["Ag", "3a", 0, 0, 0], ["Ca", "3a", 0, 0, 0.2308], ["Ca", "3a", 0, 0, 0.7328], ["Ru", "3a", 0, 0, 0.5077], ["O", "9b", 0.0356, 0.7497, 0.6], ["O", "9b", 0.0769, 0.3458, 0.1086]], "relaxed_in": "r²SCAN", "before_relaxation": {"source": "a calculated one from the Alexandria database", "space_group": "R3", "cell": {"a": 5.681, "c": 14.393}, "sites": [["Ag", "3a", 0, 0, 0], ["Ca", "3a", 0, 0, 0.2273], ["Ca", "3a", 0, 0, 0.7309], ["Ru", "3a", 0, 0, 0.5153], ["O", "9b", 0.0209, 0.743, 0.6047], ["O", "9b", 0.0727, 0.3545, 0.1171]]}}, "notes_on_the_results": {"notes": ["Through its 6 O, Ag shares a face with 1 Ca, edges with 3 Ca, and corners with 3 Ca and 6 Ru. Through its 6 O, Ca1 shares a face with 1 Ag, edges with 3 Ru, and corners with 3 Ag and 6 Ca (Ca–O–Ca 112 to 118°). Through its 6 O, Ca2 shares a face with 1 Ru, edges with 3 Ag, and corners with 6 Ca (Ca–O–Ca 112 to 118°) and 3 Ru. Through its 6 O, Ru shares a face with 1 Ca, edges with 3 Ca, and corners with 6 Ag and 3 Ca.", "The band gap is indirect, from a point near k = (0.25, 0.32, 1.02) to a point near k = (0.06, 0.34, 0.69). At their nearest, the two edges' k-points lie 0.28 Å⁻¹ apart. Both edges of the gap belong to the majority spin. The least direct gap within one spin lies at a point near k = (0.11, 0.33, 0.76). Here k is in the reciprocal axes of the conventional cell.", "Without a U, the gap in r²SCAN of a compound with moments on an open d shell can be several times too narrow."]}, "run_times": {"relaxation_and_ground_state": ["The learned potential PET-MAD, first guess at the structure, which DFT may not use (10 atoms): 14 s on 4 vCPUs (AMD EPYC).", "r²SCAN single point, 2 runs (spin-polarised): 20 s (10 atoms, 4×4×4 k-mesh) and 20 s (20 atoms, 49 k-points, light settings) on 4 vCPUs (AMD EPYC).", "r²SCAN relaxation (10 atoms, 5×5×5 k-mesh, spin-polarised, 6 steps): 14 s on 16 vCPUs (AMD EPYC).", "r²SCAN single point, 6 runs (spin-polarised): from 10 s (10 atoms, 7×7×7 k-mesh) to 15 s (20 atoms, 64 k-points, light settings) on 16 vCPUs (AMD EPYC), summing to 80 s.", "r²SCAN single point, 5 runs (light settings): from 8 s (10 atoms, 98 k-points) to 14 s (10 atoms, 128 k-points, spin-polarised) on 4 vCPUs (AMD EPYC), summing to 58 s.", "r²SCAN single point with band energies, 3 runs (10 atoms, 7×7×7 k-mesh, spin-polarised): from 11 s (bands at 30 k-points) to 23 s (bands at 176 k-points) on 16 vCPUs (AMD EPYC), summing to 48 s.", "Together these used 45 vCPU-minutes."]}}